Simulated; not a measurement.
{"formula": "CdIn2O4", "space_group": "Fd-3m", "property": "the gap's shift by zero-point motion and by warming, and its slope", "method": {"name": "the gap with temperature, starting from the crystal as relaxed in r²SCAN", "program": "VASP 6.6.1; our DFT code; the learned potential PET-OMAD; the learned potential PET-MAD", "settings": {"functional": "r2SCAN"}, "run_in": "r²SCAN", "by_quantity": ["band gap: r²SCAN's gap plus its shift to 300 K, by r²SCAN's harmonic phonons, and in part a learned potential's expansion of a structure that it relaxed and DFT didn't", "slope of the gap with temperature, zero-point shift of the gap: r²SCAN's harmonic phonons, and in part a learned potential's expansion of a structure that it relaxed and DFT didn't"], "in_general": "Second-order perturbation theory (Allen, Heine and Cardona, non-adiabatic) shifts the ground state's band edges by PBEsol's or r²SCAN's harmonic phonons, corrected for long polar waves. Thermal expansion comes from a learned potential, which relaxes the crystal itself, and its effect from the ground state's method. Anharmonicity, spin–orbit coupling and excitons are omitted. PBE's zero-point shifts mostly lie within 25% of measured ones (Miglio and others, 2020), and slopes are usually too gentle. A run that names no functional takes r²SCAN where the tool allows that for the crystal, and otherwise PBEsol. In our tests on 15 crystals, r²SCAN's zero-point shifts were 40% over measured ones at the median. PBEsol's shifts are ABINIT's or Quantum ESPRESSO 7.5's, with our own pseudopotentials. r²SCAN's are VASP's, from displaced supercells. Our scripts join the sums and work out α, the expansion, supercells' force constants and, outside ABINIT, the longest waves.", "caveats": ["It is calculated as a normal spinel, with all the Cd on the tetrahedral sites. Real samples can be partly inverted."]}, "caution": "Some of these results are doubtful; see the notes after them.", "values": {"zero-point_shift_of_the_gap_with_r²SCAN's_phonons_in_meV": -323, "shift_of_the_gap_at_300_K_from_the_static_crystal's_with_r²SCAN's_phonons_in_meV": -402, "change_of_the_gap_with_temperature_near_300_K_with_r²SCAN's_phonons_in_meV/K": -0.467, "change_of_the_gap_with_temperature_near_300_K_at_a_fixed_lattice_with_r²SCAN's_phonons_in_meV/K": -0.382, "zero-point_shift_of_the_gap_at_a_fixed_lattice_with_r²SCAN's_phonons_in_meV": -293, "shift_of_the_gap_at_300_K_at_a_fixed_lattice_with_r²SCAN's_phonons_in_meV": -360, "band_gap_at_300_K_with_r²SCAN's_phonons_in_eV": 1.17, "Fröhlich_coupling_α_of_the_more_strongly_coupled_carrier_with_r²SCAN's_phonons": 4.4}, "structure": {"origin_choice": 2, "cell": {"a": 9.201}, "sites": [["Cd", "8a", 0.125, 0.125, 0.125], ["In", "16d", 0.5, 0.5, 0.5], ["O", "32e", 0.2631, 0.2631, 0.2631]], "relaxed_in": "r²SCAN", "starting_structure": "a measured one from the Crystallography Open Database"}, "notes_on_the_results": {"notes": ["The gap with temperature, by the non-adiabatic theory of Allen, Heine and Cardona in VASP, with r²SCAN's electrons and harmonic phonons in the ground state's own cell. Between the ground state's band edges this calculation has a gap of 1.57 eV.", "At a fixed lattice, zero-point motion moves the valence edge (at L) by +212 meV and the conduction edge (at Γ) by −81, and so the gap by −293. At 300 K these are +255, −105 and −360 meV.", "For comparison, the long-range field of polar phonons alone would bind a hole by 276 meV (α = 4.4, with ⟨√m⟩² = 5.1 electron masses), and an electron by 55 meV (α = 0.88, with ⟨√m⟩² = 0.2 electron masses). That is Fröhlich's αħω, with ε∞ = 4.4, ε₀ = 10.2 and a mean polar phonon of 62 meV. The Born charges and ε∞ are by perturbation theory in our DFT code, with r²SCAN.", "The phonons' mean energy is 39 meV. The atoms' root mean square displacements along one axis at 0 and 300 K are, in pm: O 5.4 and 7.8; Cd 3.7 and 8.2; In 3.3 and 7.1.", "The thermal expansion is by the quasi-harmonic approximation to first order, in the learned potential PET-OMAD, on a structure that the potential relaxed and DFT didn't. Put on the ground state's own cell, it changes the volume by +0.69% at 0 K and +1.00% at 300 K. In r²SCAN that moves the gap by −29 and −42 meV, with a slope of −0.085 meV/K near 300 K. A second learned potential, PET-MAD, gives its own expansion, likewise of a structure that it relaxed, by which the gap in r²SCAN moves by −27 and −39 meV, with a slope of −0.077 meV/K. Such potentials' expansions are typically 10 to 20% off measurement.", "In all, the gap lies −323 meV from the static crystal's at 0 K, and −402 meV at 300 K. Near 300 K it changes by −0.467 meV/K: −0.382 by vibrations and −0.085 by expansion. With r²SCAN's static gap of 1.57 eV, that leaves 1.17 eV at 300 K.", "The phonons were calculated in one supercell, of 112 atoms and with one wave vector for its electrons, and interpolated to a mesh of 12×12×12, with a correction for longer polar waves. Halving that mesh moves the shifts at 0 and 300 K by 29 and 24 meV, and the slope by 0.03 meV/K. The sum's broadening, of 20 meV, makes the polar phonons' part of the slope a tenth or two too steep."], "on_the_method": {"caveats": ["A second learned potential, PET-MAD, gives its own expansion, likewise of a structure that it relaxed, by which the gap in r²SCAN moves by −27 and −39 meV, with a slope of −0.077 meV/K. Such potentials' expansions are typically 10 to 20% off measurement."]}}, "run_times": {"this_calculation": ["Our DFT code, r²SCAN single point, 8 runs (14 atoms): from 3 s (4×4×4 k-mesh) to 8 s (6×6×6 k-mesh) on 4 vCPUs (AMD EPYC), summing to 50 s.", "Our DFT code, r²SCAN DFPT permittivity and Born charges with their ground state (14 atoms, 4×4×4 k-mesh, further k-points of its own for the field's response): 53 s on 4 vCPUs (Intel Xeon Platinum 8259CL).", "The learned potential PET-OMAD, relaxation, and quasi-harmonic phonons in supercells (14-atom unit cell): 67 s on 4 vCPUs (AMD EPYC).", "Our DFT code, r²SCAN single point with band energies, 7 runs (14 atoms, 4×4×4 k-mesh, bands at 22 k-points): 5 to 6 s each on 4 vCPUs (AMD EPYC), summing to 36 s.", "The learned potential PET-MAD, relaxation, and quasi-harmonic phonons in supercells (14-atom unit cell): 70 s on 4 vCPUs (AMD EPYC)."]}}